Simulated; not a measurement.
{"formula": "YSc3Te2", "space_group": "C2/m", "property": "band gap", "method": {"name": "HSE06, without phonons or spin–orbit coupling", "program": "dft", "known_error": "In our tests HSE06 left no gap in two magnets that are measured to have one of about 1 eV or more."}, "notes": ["The calculation keeps the crystal's symmetry, so it could miss a gap that needs orbitals or charges to order, or atoms to pair.", "The remaining notes are on the crystal's structure and ground state.", "r²SCAN+rVV10 can give a metal moments that are too large, or that the real one lacks, and can choose the wrong order."], "caution": "The crystal's structure or ground state is in some doubt; see the notes after the results.", "values": {"band_gap_eV": 0.0, "sizes_of_the_largest_moments_within_atomic_spheres_μB": {"Sc": 0.32}}, "structure": {"cell": {"a": 15.13, "b": 4.022, "c": 11.488, "beta": 117.87}, "sites": [["Y", "4i", 0.1344, 0, 0.0632], ["Sc", "4i", 0.0415, 0, 0.3594], ["Sc", "4i", 0.2826, 0, 0.6114], ["Sc", "4i", 0.383, 0, 0.4025], ["Te", "4i", 0.1926, 0, 0.8141], ["Te", "4i", 0.4814, 0, 0.844]], "relaxed_in": "r²SCAN+rVV10", "starting_structure": "a calculated one from the Alexandria database"}, "ground_state": {"method": "r²SCAN+rVV10", "program": "dft", "energy_above_hull_meV_per_atom": 62, "band_gap_eV": 0.0, "band_gap_with_spin_orbit_eV": 0.0, "magnetic_order": "ferromagnetic", "kind_of_order_is_decided_in_this_method": false}, "notes_on_the_results": {"notes": ["Neither spin has a gap at the Fermi level in HSE06.", "The remaining notes are on the crystal's structure and ground state.", "The magnetic order is undecided, since the lowest states are too close to rank with confidence."]}, "run_times": {"this_property": ["HSE06 single point with band energies (12 atoms, 54 k-points, bands at 11 k-points, spin-polarised): 91 s on 16 vCPUs (Intel Xeon)."]}}